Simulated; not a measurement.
{"formula": "MgCoSnF6", "space_group": "P312", "property": "Mössbauer parameters", "of": {"nucleus": "119Sn"}, "method": {"name": "r²SCAN", "program": "dft", "known_error": "In our tests its isomer shifts missed 27 measured ones by 0.12 mm/s on average, and its splittings were typically a quarter off, and too large for tin(II)."}, "notes": ["The parameters are for atoms at rest. Velocities are for the γ ray of 23.87 keV. They are calculated without the U, on the structure and in the magnetic order that r²SCAN+U gave. The splitting has the sign of eQVzz, for the excited level's tabulated quadrupole moment Q of −132 mb (Stone, IAEA, INDC(NDS)-0833, 2021).", "The hyperfine field rests on the calculated magnetic order, leaves out its orbital and dipolar parts, and isn't given as a value. At Sb in Pd₂MnSb it was 15% too large (Phys. Rev. C 13, OSTI 7362589).", "The isomer shift is against CaSnO₃ or SnO₂, from the density at the nucleus by a straight line that is fitted to the measured shifts of 27 sites. How well it ranks similar crystals hasn't been tested.", "Spin–orbit coupling is left out, which can move the gradients at and beside Sn. In our tests it moved some heavy elements' by next to nothing, and Bi's in Bi₂Se₃ by over half.", "The gradients are those of the magnetic state, whose order, uneven filling of the orbitals or slight distortion can give a site a gradient or an asymmetry that the structure's symmetry forbids.", "The remaining notes are on the crystal's structure and ground state.", "In our tests on five chlorides and bromides, the gap in r²SCAN with a U was up to 1.5 eV too narrow. We have tested no fluoride, whose gap may be several eV too narrow.", "r²SCAN+U can choose the wrong magnetic order, or give one to a crystal that really has none."], "caution": "The crystal's structure or ground state is in some doubt; see the notes after the results.", "structure": {"cell": {"a": 5.324, "c": 5.084}, "sites": [["Mg", "1a", 0, 0, 0], ["Co", "1c", "1/3", "2/3", 0], ["Sn", "1f", "2/3", "1/3", 0.5], ["F", "6l", 0.0241, 0.3256, 0.7878]], "relaxed_in": "r²SCAN+U (U = 2.3 eV on Co)", "starting_structure": "a calculated one from the Alexandria database"}, "values": {"sites": {"Sn": {"isomer_shift_mm_per_s": 4.62, "quadrupole_splitting_mm_per_s": 0.17, "Vzz_1e21_V_per_m2": -2.1, "asymmetry": 0.0, "Vzz_axis": "along c", "contact_hyperfine_field_T": null}}}, "ground_state": {"method": "r²SCAN+U", "program": "dft", "energy_above_hull_meV_per_atom": 65, "magnetic_order": "antiferromagnetic", "kind_of_order_is_decided_in_this_method": false}, "notes_on_the_results": {"notes": ["At Sn the calculation gives a contact hyperfine field of zero.", "By Löwdin's projections, Sn's valence shell holds 1.95 s and 0.85 p electrons, of which the p orbital along the axis of Vzz holds 0.30 electrons, and the two across it 0.28 each on average. These counts move charge from anions to cations, so they compare only between sites with like neighbours, and to about 0.03 electron. In our tests an imbalance of under 0.2 electron followed the gradient poorly. In a few test crystals an s electron was worth about +3.6 mm/s of shift, and a p electron −0.4.", "The remaining notes are on the crystal's structure and ground state.", "The magnetic order is undecided, since the lowest states are too close to rank with confidence.", "The electrons with a U may settle in several states, and this is the lowest that a search found in this cell."]}, "run_times": {"this_property": ["r²SCAN single point (18 atoms, 36 k-points, spin-polarised): 59 s on 4 vCPUs (AMD EPYC).", "r²SCAN single point, 2 runs (18 atoms, 175 k-points, spin-polarised): 44 to 56 s each on 16 vCPUs (AMD EPYC).", "r²SCAN single point with electric field gradients (18 atoms, 175 k-points, spin-polarised): 49 s on 16 vCPUs (AMD EPYC).", "Together these used 44 vCPU-minutes."]}}